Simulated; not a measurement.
{"formula": "Rb3Na2As4", "space_group": "C2/m", "property": "relaxed structure and formation energy", "method": {"name": "r²SCAN+rVV10", "program": "dft"}, "notes": ["The hull is built from a list of measured and predicted phases of these elements, in the same method. Most of those were relaxed by a learned potential and then loosely by DFT, which in a few left the potential's cell as it was.", "The states at the Fermi level are averaged over about 0.1 eV.", "A label such as Rb1 counts that element's sites, in the structure's order.", "The formation energy is relative to bcc Rb, bcc Na and grey As.", "Our list of phases has no other structure of this formula, so none was compared."], "values": {"formation_energy_eV_per_atom": -0.566, "energy_above_hull_meV_per_atom": 0, "cohesive_energy_eV_per_atom": 2.46, "band_gap_eV": 0.0, "states_at_fermi_level_per_eV_per_atom": 0.15, "unenhanced_sommerfeld_coefficient_mJ_per_K2_per_mol_of_atoms": 0.35, "density_g_per_cm3": 3.54, "volume_Å3_per_atom": 31.36, "magnetic_order": "none", "dimensions_of_bonding": 3, "is_polar": false, "nearest_neighbours_Å": {"As–As": 2.43, "Na–As": 2.97, "Rb–As": 3.45}, "neighbours": {"Rb1": "6 As (4 at 3.69 and 2 at 3.89 Å) and 2 Na at 3.84 Å [RbAs₆ octahedron, angles 83 to 97°]", "Rb2": "7 As at 3.45 to 3.69 Å and 1 Na at 3.48 Å", "Na": "5 As (1 at 2.97, 2 at 3.05 and 2 at 3.08 Å) [1 more As at 3.71 Å]", "As1": "2 As at 2.43 and 2.49 Å (110° apart), 2 Na at 3.08 Å and 5 Rb (2 at 3.45, 2 at 3.69 and 1 at 3.89 Å)", "As2": "1 As at 2.43 Å, 3 Na (1 at 2.97 and 2 at 3.05 Å) and 5 Rb (2 at 3.50, 1 at 3.55 and 2 at 3.69 Å)"}, "shortest_distances_of_other_pairs_Å": {"Na–Na": 3.21, "Rb–Rb": 3.83}, "lowest_mixture_of_other_formulas": [{"formula": "RbAs", "space_group": "P2_12_12_1", "share_of_atoms": 0.667, "formation_energy_eV_per_atom": -0.577, "structure_is_from": "the Materials Project"}, {"formula": "Na3As", "space_group": "P6_3/mmc", "share_of_atoms": 0.191, "formation_energy_eV_per_atom": -0.544, "structure_is_from": "the Materials Project"}, {"formula": "Na5As4", "space_group": "C2/m", "share_of_atoms": 0.143, "formation_energy_eV_per_atom": -0.518, "structure_is_from": "the Materials Project"}], "energy_above_that_mixture_meV_per_atom": -4}, "structure": {"cell": {"a": 14.444, "b": 5.049, "c": 9.751, "beta": 127.46}, "sites": [["Rb", "2a", 0, 0, 0], ["Rb", "4i", 0.3586, 0, 0.5243], ["Na", "4i", 0.3092, 0, 0.1277], ["As", "4i", 0.0598, 0, 0.6607], ["As", "4i", 0.2655, 0, 0.788]], "relaxed_in": "r²SCAN+rVV10", "before_relaxation": {"source": "a calculated one from the Open Quantum Materials Database", "space_group": "C2/m", "cell": {"a": 13.833, "b": 5.127, "c": 9.999, "beta": 126.3}, "sites": [["Rb", "2a", 0, 0, 0], ["Rb", "4i", 0.3482, 0, 0.505], ["Na", "4i", 0.318, 0, 0.1279], ["As", "4i", 0.0533, 0, 0.6549], ["As", "4i", 0.2702, 0, 0.794]]}}, "notes_on_the_results": {"notes": ["DFT reaches this structure both by itself and after a learned potential has taken the relaxation's first steps. No distortion of lower symmetry was looked for, except any that an order of spins or orbitals brings, so the crystal may be unstable against one.", "Through its 5 As, Na shares edges with 4 Na. That count leaves out Rb.", "The relaxed crystal is itself among the listed phases, one from OQMD.", "No moments survive from a start with parallel spins."], "on_the_method": {"known_error": "On compounds with a large volume per atom in our tests, it missed measured formation enthalpies by 0.06 eV per atom and volumes by 1.7% on average. Its competing phases and elements may have used any of our builds. Put on one zero, their energies agreed within 0.13 meV per atom in nine of ten, but about one magnetic run in fifty ended in another state."}}, "run_times": {"relaxation_and_ground_state": ["The learned potential PET-MAD, first guess at the structure, which DFT may not use (9 atoms): 16 s on 4 vCPUs (AMD EPYC).", "r²SCAN+rVV10 single point, 3 runs (9 atoms): from 12 s (36 k-points, spin-polarised) to 14 s (45 k-points, spin-polarised) on 4 vCPUs (Intel Xeon), summing to 38 s.", "r²SCAN+rVV10 single point, 2 runs (9 atoms): 8 s (120 k-points, spin-polarised, light settings) and 10 s (300 k-points) on 16 vCPUs (Intel Xeon).", "r²SCAN+rVV10 relaxation, 2 runs (9 atoms): 7 s (144 k-points, 7 steps) and 8 s (60 k-points, 6 steps) on 16 vCPUs.", "r²SCAN+rVV10 single point with band energies (9 atoms, 160 k-points, bands at 225 k-points): 21 s on 16 vCPUs (Intel Xeon).", "Together these used 18 vCPU-minutes."]}}